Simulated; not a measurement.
{"formula": "HfPdGa", "space_group": "P-62c", "property": "surface energy and work function", "of": {"face": "(0 0 0 1)", "terminations": ["Hf3Pd, with Pd at 1.51 Å beneath it as cut", "Pd, with 3 Ga at 0.22 Å beneath it as cut"]}, "method": {"name": "r²SCAN on a slab", "program": "dft", "known_error": "In our r²SCAN tests, work functions were 0.2 eV too low on average and up to 0.7 (37 faces of 16 crystals), and five elements' mean surface energies within 21% of measurement; compounds' are untested."}, "notes": ["The surface stress is rough: in our test on one face of a metal, it went from 0.8 to 1.9 N/m with the mesh and the thickness.", "The cut breaks 20.3 Hf–Ga (2.95 to 3.13 Å), 13.5 Hf–Pd (2.77 to 2.84 Å), 6.8 Hf–Hf (3.47 Å), 6.8 Pd–Ga (2.59 Å) and 2.3 Pd–Pd (3.02 Å) bonds per nm², for the two new faces together.", "The slab's two sides differ, so its energy and stress are their means, and any pair of numbers is in the order of the terminations.", "The slab is bare and stoichiometric. A learned potential (PET-OMat) chose its cut and starting positions, from which r²SCAN relaxed it, with its middle held. A reconstruction may have been missed, and no other thickness was tried.", "The values leave out spin–orbit coupling."], "values": {"mean_surface_energy_J_per_m2": 2.02, "work_function_eV": [3.86, 4.43], "mean_tensile_surface_stress_averaged_over_directions_N_per_m": 1.3, "outer_atoms_move_out_from_slab_middle_A": [{"Hf": -0.14, "Pd": -0.01}, {"Pd": -0.2}]}, "structure": {"cell": {"a": 7.152, "c": 6.922}, "sites": [["Hf", "6h", 0.0216, 0.409, 0.25], ["Pd", "2b", 0, 0, 0.25], ["Pd", "4f", "1/3", "2/3", 0.5318], ["Ga", "6g", 0.7314, 0, 0]], "relaxed_in": "r²SCAN", "starting_structure": "a measured one from the Crystallography Open Database", "slab": {"atoms": 36, "thickness_A": 13.8, "surface_cell": {"a": 7.15, "b": 7.15, "gamma": 120.0}}}, "ground_state": {"method": "r²SCAN", "program": "dft", "energy_above_hull_meV_per_atom": 5, "magnetic_order": "none"}, "notes_on_the_results": {"notes": ["Another cut of this face gives 2.07 J/m², as the mean of its two sides.", "The remaining notes are on the crystal's structure and ground state.", "The crystal lies 5 meV per atom above another structure of this formula, one built by analogy with a form of HfPdGe, in space group P2_1/m."]}, "run_times": {"this_property": ["The learned potential PET-OMat, first guess at the structure, which DFT may not use (18 atoms): 11 s on 4 vCPUs (AMD EPYC).", "The learned potential PET-OMat, screening and relaxations of candidate slabs, 3 runs (at most 112 atoms): from 78 s (1 face) to 3.5 min (12 faces) on 16 vCPUs (AMD EPYC), summing to 7.3 min.", "r²SCAN relaxation in a fixed cell, 6 runs (cell with vacuum): from 1.9 min (36 atoms, 36 k-points, 6 steps) to 7.1 min (72 atoms, 18 k-points, 6 steps) on 16 vCPUs (AMD EPYC), summing to 29 min.", "r²SCAN single point, 11 runs: from 30 s (18 atoms, 640 k-points) to 8.1 min (90 atoms, 30 k-points, cell with vacuum) on 16 vCPUs (AMD EPYC), summing to 38 min.", "Together these used 20 vCPU-hours.", "These runs were for 6 cuts of its faces together."]}}